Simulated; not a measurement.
{"formula": "Zn3FeInO6", "space_group": "R3m", "property": "relaxed structure and formation energy", "method": {"name": "r²SCAN+U (U = 2.5 eV on Fe)", "program": "dft", "known_error": "On oxides and halides with a U in our tests, it missed measured formation enthalpies by 0.03 eV per atom and volumes by 1% on average. Its competing phases and elements may have used one too. Put on one zero, their energies agreed within 0.13 meV per atom in nine of ten, but about one magnetic run in fifty ended in another state."}, "notes": ["A learned potential took the relaxation's first steps, and DFT finished it. No distortion of lower symmetry was looked for, except any that an order of spins or orbitals brings, so the crystal may be unstable against one.", "The hull is built from a list of measured and predicted phases of these elements, in the same method. Most of those were relaxed by a learned potential and then loosely by DFT, which in a few left the potential's cell as it was.", "The energies of the metals with a U, and of O₂, F₂ and Cl₂, each have a shift that is fitted to measured formation enthalpies.", "A label such as Zn1 counts that element's sites, in the structure's order.", "The formation energy is relative to hcp Zn, Fe's fitted energy, tetragonal In and O₂'s fitted energy.", "Our list of phases has no other structure of this formula, so none was compared.", "Its gap is called direct or indirect in the zone of the magnetic cell, which is twice as large as the crystal's primitive cell and folds its bands.", "In our tests on oxides, the gap in r²SCAN with a U missed measured ones by 0.5 eV on average, and was about as often too wide as too narrow.", "r²SCAN+U can choose the wrong magnetic order, or give one to a crystal that really has none."], "caution": "Some of these results are doubtful; see the notes after them.", "values": {"formation_energy_eV_per_atom": -1.751, "energy_above_hull_meV_per_atom": 10, "band_gap_eV": 1.85, "gap_is_direct": true, "least_direct_gap_eV": 1.85, "density_g_per_cm3": 5.88, "volume_Å3_per_atom": 11.89, "magnetic_order": "antiferromagnetic", "kind_of_order_is_decided_in_this_method": true, "net_moment_μB_per_formula_unit": 0.0, "dimensions_of_bonding": 3, "is_polar": true, "nearest_neighbours_Å": {"Fe–O": 1.9, "Zn–O": 1.95, "In–O": 2.19}, "neighbours": {"Zn1 and Zn2": "5 O (4 at 1.95 to 2.00 and 1 at 2.62 to 2.64 Å)", "Zn3": "4 O (1 at 1.96 and 3 at 1.99 Å) [ZnO₄ tetrahedron]", "Fe": "5 O (3 at 1.90, 1 at 2.02 and 1 at 2.03 Å) [FeO₅ trigonal bipyramid]", "In": "6 O at 2.19 Å [InO₆ octahedron, angles 82 to 98°]", "O1": "3 Fe at 1.90 Å and 2 Zn at 2.62 and 2.64 Å", "O2": "4 Zn (1 at 1.97 and 3 at 1.99 Å)", "O3 and O4": "3 Zn at 1.99 to 2.00 Å and 1 Fe at 2.02 to 2.03 Å", "O5 and O6": "1 Zn at 1.95 to 1.96 Å and 3 In at 2.19 Å"}, "shortest_distances_of_other_pairs_Å": {"Zn–Zn": 3.19, "Zn–Fe": 3.24, "Fe–Fe": 3.3, "In–In": 3.3, "Zn–In": 3.58}, "lowest_mixture_of_other_formulas": [{"formula": "ZnO", "space_group": "P6_3mc", "share_of_atoms": 0.455, "formation_energy_eV_per_atom": -1.71, "structure_is_from": "the Materials Project"}, {"formula": "ZnFe2O4", "space_group": "Fd-3m", "share_of_atoms": 0.318, "formation_energy_eV_per_atom": -1.705, "structure_is_from": "the Materials Project"}, {"formula": "In2O3", "space_group": "Ia-3", "share_of_atoms": 0.227, "formation_energy_eV_per_atom": -1.94, "structure_is_from": "the Materials Project"}], "energy_above_that_mixture_meV_per_atom": 10}, "structure": {"cell": {"a": 3.297, "c": 41.678}, "sites": [["Zn", "3a", 0, 0, 0], ["Zn", "3a", 0, 0, 0.1261], ["Zn", "3a", 0, 0, 0.521], ["Fe", "3a", 0, 0, 0.3964], ["In", "3a", 0, 0, 0.2605], ["O", "3a", 0, 0, 0.0633], ["O", "3a", 0, 0, 0.1734], ["O", "3a", 0, 0, 0.348], ["O", "3a", 0, 0, 0.4451], ["O", "3a", 0, 0, 0.568], ["O", "3a", 0, 0, 0.9532]], "relaxed_in": "r²SCAN+U (U = 2.5 eV on Fe)", "before_relaxation": {"source": "a calculated one, made by putting other elements into a structure from the Materials Project or the Crystallography Open Database and relaxing it with the learned potential PET-OMat", "space_group": "R3m", "cell": {"a": 3.351, "c": 42.226}, "sites": [["Zn", "3a", 0, 0, 0], ["Zn", "3a", 0, 0, 0.1255], ["Zn", "3a", 0, 0, 0.5209], ["Fe", "3a", 0, 0, 0.396], ["In", "3a", 0, 0, 0.2604], ["O", "3a", 0, 0, 0.0628], ["O", "3a", 0, 0, 0.1731], ["O", "3a", 0, 0, 0.3477], ["O", "3a", 0, 0, 0.4446], ["O", "3a", 0, 0, 0.5681], ["O", "3a", 0, 0, 0.953]]}}, "notes_on_the_results": {"notes": ["Through its 5 O, Zn1 shares edges with 3 Fe, and corners with 7 Zn (Zn–O–Zn 111 to 180°) and 3 In. Through its 5 O, Zn2 shares edges with 3 Fe, and corners with 10 Zn (Zn–O–Zn 107 to 180°). Through its 4 O, Zn3 shares corners with 9 Zn (Zn–O–Zn 107 to 112°) and 3 In. Through its 5 O, Fe shares edges with 6 Zn, and corners with 6 Fe (Fe–O–Fe 120°). Through its 6 O, In shares edges with 6 In, and corners with 6 Zn.", "A non-collinear magnetic order, of which none was calculated, is likely to be lower.", "In its magnetic order, a distortion shifts atoms by up to 0.02 Å, which is averaged out in the structure that is given. Before that averaging, Fe has 5 O at 1.88 to 2.03 Å.", "Occupations of the d shells' natural orbitals, out of 1 for each spin, with U = 2.5 eV on Fe: Fe, majority 1.00 × 2, 0.99 × 3 and minority 0.29, 0.19, 0.18, 0.10 × 2."]}, "run_times": {"relaxation_and_ground_state": ["r²SCAN+U single point, 7 runs (spin-polarised): from 11 s (11 atoms, 128 k-points, light settings) to 37 s (11 atoms, 392 k-points) on 4 vCPUs (AMD EPYC), summing to 2.4 min.", "r²SCAN+U single point, 6 runs (spin-polarised): from 8 s (22 atoms, 64 k-points, light settings) to 29 s (22 atoms, 140 k-points) on 16 vCPUs (AMD EPYC), summing to 1.8 min.", "r²SCAN+U relaxation, 3 runs (spin-polarised): from 12 s (11 atoms, 169 k-points, 6 steps) to 43 s (22 atoms, 80 k-points, 5 steps) on 16 vCPUs (AMD EPYC), summing to 75 s.", "r²SCAN+U single point (11 atoms, 121 k-points, light settings): 24 s on 4 vCPUs (AMD EPYC).", "r²SCAN+U single point with band energies, 2 runs (22 atoms, 140 k-points, spin-polarised): 21 s (bands at 10 k-points) and 51 s (bands at 101 k-points) on 16 vCPUs (AMD EPYC).", "Together these used 78 vCPU-minutes."]}}